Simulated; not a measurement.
{"formula": "Y2PdTe", "space_group": "R3m", "property": "Bader charges", "method": {"name": "r²SCAN+rVV10, with Bader's analysis of the density", "program": "our DFT code", "known_error": "In our tests on over 100 crystals, our DFT code's and VASP's mean charges of an element differed by 0.01 e in the median, and by about 0.3 e at most, in perchlorates, where our DFT code's match a calculation with all the electrons."}, "notes": ["A Bader charge is not an oxidation state: in a salt it's usually smaller, and in an alloy it also counts how the atoms share the space.", "Our own script averages the atoms' charges, and gives any maximum of the density on a bond between two like atoms of a non-metal or metalloid to those atoms.", "Electrons between the atoms, as in an electride, count as an atom's unless the density has a maximum there.", "The values leave out spin–orbit coupling."], "structure": {"cell": {"a": 4.166, "c": 21.565}, "sites": [["Y", "3a", 0, 0, 0], ["Y", "3a", 0, 0, 0.1933], ["Pd", "3a", 0, 0, 0.5955], ["Te", "3a", 0, 0, 0.4298]], "relaxed_in": "r²SCAN+rVV10", "starting_structure": "a calculated one from the Alexandria database"}, "values": {"mean_charges_e": {"Y": 1.7, "Pd": -2.03, "Te": -1.38}, "mean_basin_volumes_Å3": {"Y": 16.9, "Pd": 33.6, "Te": 40.7}}, "ground_state": {"method": "r²SCAN+rVV10", "program": "our DFT code", "energy_above_hull_meV_per_atom": 73, "magnetic_order": "none"}, "run_times": {"this_property": ["Our DFT code, r²SCAN+rVV10 single point with Bader charges (4 atoms, 2,048 k-points): 50 s on 4 vCPUs (Intel Xeon)."]}}